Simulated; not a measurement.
{"material": "amorphous SiO₂/largely crystalline HfO₂ with an oxide layer of 50% Al and 50% Na", "family": "dipole layers between amorphous silica and largely crystalline hafnia", "design": {"dopant": "Na", "codopant": "Al", "share": 50}, "added_cations_1e14_per_cm2": {"Al": 3.63, "Na": 3.63}, "method": "Learned potentials made this structure. NEP89 quenched the two films, and PET-MAD relaxed them, and then, with every mass set to 25 u, melted the middle of the stack at 5000 K, held it at 3200 K for 4.5 ps, cooled it to 1400 K in 9 ps and then to 100 K, and relaxed it. r²SCAN at 500 eV (PAW, Γ point, dipole correction) then relaxed it for up to 12 steps, towards 0.12 eV/Å. Atoms tagged 0 stayed where the potentials put them, and those tagged 2 moved as one body. The undoped stacks' and crystalline oxides' values were calculated beforehand in the DFT code, with the same PAW files. A threshold shift is the vacuum step of a blank, which is the same stack with a layer of HfO₂, less this stack's.", "check_against_measurements": "This method missed its check: for six elements, differences between mean shifts were 0.32 V off, where 0.25 was allowed and predicting no change gives 0.44. That supports a large change's direction, and not its size. The other quantities are unchecked. Measured with Al alone, in other stacks: +40 mV for each 10¹⁴/cm² (Suarez-Segovia et al., IEEE Electron Device Letters), and +0.12 V for 0.56 nm of its oxide (Zheng et al., IEEE Transactions on Electron Devices, 2022). No measured shift was compared for Na.", "limits": "There is no silicon channel, gate metal or fixed charge, and the layer was put at the interface by hand. The potentials have no explicit long-range electrostatics. PET-MAD's energies favour large dipoles more than r²SCAN's do, so it probably exaggerates differences between layers. The slab's free faces can set its gap. The melt's height is fixed by an assumed volume for each oxide, which the added thickness mostly repeats.", "note": "This is one small glass. Its step scatters from glass to glass by 0.6 to 1.2 V, depending on the layer, so only the mean of many is a prediction. A state's shares are as the DFT code divides it among the atoms, and another division would give other shares.", "zero_of_the_shifts": "The blank only adds HfO₂ to HfO₂, which should shift nothing, yet its vacuum step lies 0.26 ± 0.05 V from that of the stack with no layer, for an unknown cause. So the zero of these shifts is unsure by about that much, and those from the blank were mostly more negative than the measured ones.", "threshold_shift_of_all_cells_V": {"mean": -0.811, "standard_error": 0.077, "cells": 125, "mean_from_the_stack_with_no_layer": -0.545}, "r2SCAN": {"vacuum_step_hafnia_less_silica_eV": -0.437, "slab_gap_eV": 4.098, "highest_filled_state_shares": {"O": 0.93, "Si": 0.04, "Hf": 0.01, "Al": 0.0, "Na": 0.02}, "lowest_empty_state_shares": {"O": 0.41, "Si": 0.0, "Hf": 0.59, "Al": 0.0, "Na": 0.0}, "threshold_shift_V": -1.259, "largest_force_left_eV_per_angstrom": 0.077, "dopants": {"Al": {"effective_coordination_number": 4.31, "oxygen_bond_angstrom": 1.8, "share_of_its_oxygens_on_Si": 0.2, "share_of_its_oxygens_on_Hf": 0.8}, "Na": {"effective_coordination_number": 4.23, "oxygen_bond_angstrom": 2.279, "share_of_its_oxygens_on_Si": 0.71, "share_of_its_oxygens_on_Hf": 0.41}}, "Si_O_Si_bridges": 42, "oxygens_on_one_Si": 12, "O_O_bonds": 0}, "structure_from_the_learned_potentials": {"cell_angstrom": [10.5, 10.5, 28.0], "elements": "O O O O O Si Si O O O O O O O Si O O Si O O O Si Si Si Si O O Si O O O Si O Si O O O O O O O Si O O O Si O Si O O Si Si O O Si O Si O O Si Si O O O Si O Si O O Si O Si O O O O Hf Hf O Hf Hf O O O O O O O O Hf O O Hf Hf O Hf O Hf Hf O O O Hf O Hf Hf O Hf O Hf O O O O Hf O Hf Hf O Hf O Hf O Hf O O O O O O O O O O O O O O O Hf Hf Hf O O Al O O Na O O O Na O Na Na Al Al Al O O", "tags": "0001000011000001111000010111010011111001001001101011111011010011100111102112122122111112222121222111112112221121221212221112111222121122212121121111111111111111", "positions_angstrom": [[8.595, 2.858, 5.068], [7.49, 2.323, 7.378], [4.572, 2.184, 7.663], [4.67, 6.276, 11.796], [8.938, 7.068, 8.32], [7.246, 3.088, 5.969], [4.482, 1.883, 6.073], [7.182, 4.684, 6.252], [8.623, 3.2, 12.155], [3.207, 2.183, 10.141], [0.291, 10.341, 7.733], [3.583, 8.041, 5.616], [9.866, 8.601, 6.026], [5.073, 6.066, 6.18], [10.054, 2.414, 5.67], [10.178, 5.056, 11.542], [2.121, 5.492, 11.826], [4.48, 1.678, 9.197], [5.551, 2.23, 10.376], [5.875, 2.416, 5.389], [7.478, 7.368, 6.218], [3.532, 6.531, 6.22], [8.811, 2.454, 8.3], [4.324, 7.88, 11.854], [6.568, 6.095, 6.755], [8.966, 3.542, 9.485], [1.99, 9.764, 10.164], [4.234, 2.378, 11.425], [2.935, 6.519, 7.741], [3.508, 4.951, 9.72], [10.207, 0.818, 5.332], [3.209, 9.513, 6.204], [4.127, 3.842, 12.094], [0.728, 9.167, 11.022], [5.308, 0.774, 14.844], [4.156, 1.343, 12.618], [8.891, 1.109, 9.183], [2.65, 5.409, 5.406], [6.499, 6.269, 8.376], [4.526, 0.086, 9.389], [4.184, 0.282, 5.828], [2.167, 3.931, 5.948], [0.973, 5.651, 9.386], [8.343, 9.506, 7.845], [10.048, 2.59, 7.28], [7.704, 6.677, 9.405], [8.695, 1.37, 14.495], [9.527, 10.202, 8.742], [7.895, 5.489, 10.501], [0.786, 3.398, 5.244], [3.634, 5.171, 11.314], [3.855, 1.128, 14.244], [9.948, 9.483, 10.089], [3.978, 8.201, 10.269], [0.835, 5.993, 10.951], [2.064, 4.099, 7.582], [3.378, 9.431, 9.406], [3.094, 8.063, 12.867], [1.741, 9.798, 5.608], [8.865, 4.266, 10.957], [8.673, 8.107, 7.05], [3.147, 9.31, 7.806], [0.672, 7.543, 11.112], [5.685, 8.595, 12.322], [7.291, 8.517, 11.854], [3.262, 2.797, 5.543], [2.335, 5.307, 8.653], [7.313, 7.928, 10.322], [7.847, 9.966, 11.953], [9.35, 0.174, 15.354], [0.687, 9.644, 12.532], [0.245, 10.005, 6.142], [3.885, 2.833, 22.865], [2.536, 9.74, 18.64], [5.488, 8.343, 17.477], [1.444, 2.832, 22.926], [8.8, 0.931, 18.708], [2.593, 4.582, 22.5], [9.093, 8.081, 20.911], [1.716, 8.888, 14.114], [0.004, 6.331, 21.401], [9.134, 9.837, 22.862], [5.129, 6.493, 19.298], [7.319, 6.61, 15.998], [2.115, 8.388, 16.2], [5.014, 9.856, 19.395], [0.279, 4.726, 17.198], [9.133, 2.836, 22.864], [6.692, 2.834, 22.919], [2.592, 1.081, 22.499], [6.373, 1.084, 21.1], [10.274, 9.947, 19.155], [7.839, 4.583, 22.493], [4.16, 4.652, 18.678], [1.443, 9.83, 22.924], [0.006, 2.833, 21.395], [9.096, 1.09, 20.908], [1.644, 3.157, 16.09], [3.373, 1.358, 18.638], [1.752, 1.278, 17.247], [2.771, 6.469, 18.16], [10.285, 8.015, 17.243], [2.592, 8.08, 22.501], [2.899, 10.379, 14.376], [3.824, 8.17, 18.791], [5.254, 6.334, 21.391], [6.369, 4.584, 21.102], [7.84, 8.083, 22.493], [4.639, 0.76, 17.336], [7.272, 4.495, 16.179], [3.845, 1.084, 20.914], [7.744, 9.557, 18.792], [6.693, 6.334, 22.917], [3.886, 9.836, 22.871], [9.1, 7.976, 18.845], [3.844, 8.088, 20.914], [0.994, 9.858, 17.266], [7.842, 1.084, 22.491], [1.121, 1.083, 21.11], [0.008, 9.831, 21.395], [10.341, 6.362, 19.354], [9.496, 4.549, 18.738], [7.061, 0.944, 17.426], [5.255, 2.833, 21.392], [8.496, 4.462, 14.64], [0.336, 3.055, 14.598], [10.061, 2.682, 19.262], [1.119, 4.584, 21.114], [1.445, 6.331, 22.932], [3.888, 6.334, 22.868], [0.213, 7.097, 14.718], [6.693, 9.834, 22.919], [0.365, 10.111, 15.177], [3.189, 2.449, 14.93], [9.09, 4.589, 20.909], [3.841, 4.588, 20.911], [9.134, 6.333, 22.873], [2.846, 3.372, 17.905], [1.121, 8.078, 21.112], [8.705, 7.436, 14.773], [5.254, 9.834, 21.396], [1.323, 6.486, 16.66], [7.998, 7.499, 12.962], [6.37, 8.085, 21.102], [6.13, 9.985, 18.049], [7.857, 6.447, 18.508], [2.266, 5.082, 15.573], [0.826, 5.104, 13.728], [5.477, 5.212, 17.208], [8.086, 3.632, 17.718], [6.005, 3.156, 15.633], [7.662, 1.377, 11.096], [4.896, 2.849, 19.279], [6.887, 10.416, 13.796], [4.303, 4.41, 14.657], [5.825, 1.583, 16.299], [6.296, 6.749, 17.693], [9.189, 2.997, 13.936], [8.384, 9.353, 15.225], [9.637, 0.598, 16.936]]}, "structure_after_r2SCAN": {"cell_angstrom": [10.5, 10.5, 28.0], "elements": "O O O O O Si Si O O O O O O O Si O O Si O O O Si Si Si Si O O Si O O O Si O Si O O O O O O O Si O O O Si O Si O O Si Si O O Si O Si O O Si Si O O O Si O Si O O Si O Si O O O O Hf Hf O Hf Hf O O O O O O O O Hf O O Hf Hf O Hf O Hf Hf O O O Hf O Hf Hf O Hf O Hf O O O O Hf O Hf Hf O Hf O Hf O Hf O O O O O O O O O O O O O O O Hf Hf Hf O O Al O O Na O O O Na O Na Na Al Al Al O O", "tags": "0001000011000001111000010111010011111001001001101011111011010011100111102112122122111112222121222111112112221121221212221112111222121122212121121111111111111111", "positions_angstrom": [[8.595, 2.858, 5.068], [7.49, 2.323, 7.378], [4.572, 2.184, 7.663], [4.538, 6.382, 11.953], [8.938, 7.068, 8.32], [7.246, 3.088, 5.969], [4.482, 1.883, 6.073], [7.182, 4.684, 6.252], [8.426, 3.379, 12.023], [3.052, 2.286, 9.975], [0.291, 10.341, 7.733], [3.583, 8.041, 5.616], [9.866, 8.601, 6.026], [5.073, 6.066, 6.18], [10.054, 2.414, 5.67], [10.112, 5.142, 11.439], [2.05, 5.544, 11.828], [4.387, 1.709, 9.188], [5.364, 2.253, 10.435], [5.875, 2.416, 5.389], [7.478, 7.368, 6.218], [3.532, 6.531, 6.22], [8.811, 2.454, 8.3], [4.272, 8.009, 11.918], [6.568, 6.095, 6.755], [8.884, 3.623, 9.408], [1.942, 9.796, 10.09], [3.957, 2.458, 11.354], [2.935, 6.519, 7.741], [3.502, 5.045, 9.748], [10.207, 0.818, 5.332], [3.209, 9.513, 6.204], [4.05, 3.905, 12.053], [0.712, 9.219, 10.981], [5.04, 1.296, 14.466], [3.493, 1.428, 12.461], [8.927, 1.127, 9.194], [2.65, 5.409, 5.406], [6.499, 6.269, 8.376], [4.465, 0.124, 9.406], [4.184, 0.282, 5.828], [2.167, 3.931, 5.948], [0.972, 5.724, 9.351], [8.343, 9.506, 7.845], [10.048, 2.59, 7.28], [7.667, 6.777, 9.387], [8.386, 1.745, 14.199], [9.527, 10.202, 8.742], [7.815, 5.608, 10.481], [0.786, 3.398, 5.244], [3.576, 5.266, 11.346], [3.47, 1.471, 14.127], [9.904, 9.434, 10.068], [3.929, 8.239, 10.312], [0.807, 6.058, 10.912], [2.064, 4.099, 7.582], [3.352, 9.448, 9.402], [3.073, 8.346, 12.934], [1.741, 9.798, 5.608], [8.784, 4.39, 10.853], [8.673, 8.107, 7.05], [3.147, 9.31, 7.806], [0.695, 7.604, 11.164], [5.676, 8.68, 12.305], [7.276, 8.703, 11.774], [3.262, 2.797, 5.543], [2.335, 5.307, 8.653], [7.267, 8.051, 10.259], [7.698, 10.198, 11.787], [9.046, 0.595, 15.084], [0.682, 9.836, 12.434], [0.245, 10.005, 6.142], [3.491, 3.407, 22.457], [2.148, 10.358, 18.478], [5.112, 8.89, 17.058], [1.049, 3.406, 22.518], [8.402, 1.512, 18.322], [2.198, 5.156, 22.092], [8.699, 8.656, 20.503], [1.57, 9.161, 14.079], [-0.39, 6.905, 20.993], [8.739, 10.411, 22.454], [4.76, 7.08, 18.884], [7.086, 7.139, 15.726], [1.891, 8.807, 16.387], [4.612, 10.435, 18.966], [-0.176, 5.156, 16.87], [8.739, 3.41, 22.456], [6.297, 3.408, 22.511], [2.198, 1.656, 22.091], [5.978, 1.658, 20.692], [9.878, 10.449, 18.778], [7.444, 5.157, 22.085], [3.79, 5.2, 18.31], [1.049, 10.404, 22.516], [-0.388, 3.408, 20.987], [8.701, 1.664, 20.5], [1.318, 3.593, 15.89], [3.095, 1.859, 18.339], [1.424, 1.759, 16.971], [2.387, 6.849, 18.043], [9.727, 8.464, 16.764], [2.198, 8.654, 22.093], [2.648, 10.694, 14.595], [3.372, 8.727, 18.29], [4.86, 6.908, 20.983], [5.974, 5.158, 20.694], [7.445, 8.657, 22.085], [4.32, 1.318, 16.934], [6.898, 5.044, 15.766], [3.451, 1.658, 20.506], [7.342, 10.11, 18.396], [6.298, 6.908, 22.509], [3.491, 10.41, 22.463], [8.641, 8.522, 18.456], [3.45, 8.662, 20.506], [0.658, 10.417, 17.072], [7.448, 1.658, 22.083], [0.726, 1.657, 20.702], [-0.386, 10.405, 20.987], [9.997, 6.933, 18.884], [9.002, 5.11, 18.379], [6.737, 1.515, 17.044], [4.86, 3.408, 20.984], [8.264, 4.86, 14.38], [0.052, 3.418, 14.393], [9.607, 3.242, 18.86], [0.724, 5.158, 20.706], [1.051, 6.905, 22.524], [3.494, 6.908, 22.46], [0.191, 7.547, 14.596], [6.299, 10.408, 22.511], [0.029, 10.406, 14.937], [2.845, 2.854, 14.723], [8.696, 5.164, 20.501], [3.447, 5.162, 20.503], [8.739, 6.907, 22.465], [2.438, 3.847, 17.718], [0.726, 8.652, 20.704], [8.642, 7.997, 14.784], [4.86, 10.409, 20.988], [0.93, 6.869, 16.615], [8.106, 7.829, 12.89], [5.976, 8.659, 20.694], [5.744, 10.541, 17.628], [7.427, 6.971, 18.24], [1.955, 5.538, 15.492], [0.412, 5.535, 13.673], [5.068, 5.787, 16.776], [7.604, 4.2, 17.356], [5.631, 3.708, 15.229], [7.523, 1.602, 11.016], [4.59, 3.398, 18.892], [6.49, 10.608, 13.55], [3.898, 4.937, 14.476], [5.516, 2.145, 15.91], [5.894, 7.282, 17.349], [8.921, 3.358, 13.76], [7.995, 9.847, 15.044], [9.349, 1.149, 16.612]]}, "run_times": ["melt and quench of 2 cells with the learned potential PET-MAD, 64 runs (160 atoms): 2,497 to 6,176 s each on 4 vCPUs (AMD EPYC, Intel Xeon).", "r²SCAN relaxation, 125 runs (160 atoms): 102 to 936 s each on 16 vCPUs (AMD EPYC, Intel Xeon).", "HSE06 single point, 4 runs (160 atoms): 386 to 855 s each on 16 vCPUs (AMD EPYC, Intel Xeon)."]}